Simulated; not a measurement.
{"formula": "C12H16N2O4Se", "space_group": "C2", "property": "refractive index and optical absorption", "method": {"name": "r²SCAN+rVV10 by independent particles, moved to HSE06's gap, without excitons, local fields, phonons or spin–orbit coupling", "program": "dft", "known_error": "In our tests on three crystals of molecules or rare-gas atoms the refractive index was 6 to 9% too high, partly because their relaxed cells are denser than the measured ones."}, "notes": ["Local fields, which are strong in a molecule or a molecular ion, would lower the index most along its bonds, and can halve the birefringence, though they hardly changed a carbonate's.", "The onsets rest on HSE06's gap, which is too narrow in such crystals, and leave out excitons, which lower a real edge and so take back much of that error, or reverse it. In our two tests, that gap lay 0.3 and 0.4 eV above the measured edge of absorption.", "Coordinates of k are in the reciprocal axes of the conventional cell.", "The remaining notes are on the crystal's structure and ground state.", "In a crystal of molecules, the gap in r²SCAN+rVV10 was typically 35 to 45% narrower than by G₀W₀ in our tests."], "values": {"refractive_index_at_long_wavelengths": 1.71, "electronic_permittivity": 2.92, "refractive_index_at_589_nm": 1.74, "refractive_index_at_589_nm_by_polarisation": {"along c": 1.61, "along b": 1.77, "along a": 1.84}, "birefringence_at_long_wavelengths": 0.203, "birefringence_at_589_nm": 0.226, "abbe_number": 30, "onset_of_direct_absorption_at_1_per_μm_eV": 5.33, "onset_above_band_gap_eV": 0.18, "onset_of_direct_absorption_at_10_per_μm_eV": 5.55, "direct_absorption_at_589_nm_per_μm": 0, "efficiency_of_an_ideal_solar_cell_0.5_μm_thick_by_direct_absorption_percent": 0.0}, "structure": {"cell": {"a": 29.053, "b": 6.192, "c": 7.432, "beta": 94.33}, "sites": [["C", "4c", 0.0295, 0, 0.302], ["C", "4c", 0.0508, 0.1832, 0.2392], ["C", "4c", 0.0551, 0.5916, 0.8368], ["C", "4c", 0.056, 0.8328, 0.3803], ["C", "4c", 0.0751, 0.4091, 0.7658], ["C", "4c", 0.0828, 0.7624, 0.9014], ["C", "4c", 0.0987, 0.2007, 0.2548], ["C", "4c", 0.1038, 0.8482, 0.3964], ["C", "4c", 0.1228, 0.3957, 0.7615], ["C", "4c", 0.1247, 0.0327, 0.3336], ["C", "4c", 0.1305, 0.752, 0.8954], ["C", "4c", 0.1498, 0.5678, 0.8265], ["H", "4c", 0.0078, 0.9861, 0.7096], ["H", "4c", 0.018, 0.6026, 0.8407], ["H", "4c", 0.0304, 0.3129, 0.1759], ["H", "4c", 0.0396, 0.6893, 0.4296], ["H", "4c", 0.0538, 0.2767, 0.7128], ["H", "4c", 0.0674, 0.9044, 0.9576], ["H", "4c", 0.1158, 0.3425, 0.2053], ["H", "4c", 0.1251, 0.7189, 0.4562], ["H", "4c", 0.1393, 0.2537, 0.7099], ["H", "4c", 0.1525, 0.8844, 0.9425], ["H", "4c", 0.1875, 0.0476, 0.4876], ["H", "4c", 0.1869, 0.1811, 0.2861], ["H", "4c", 0.1902, 0.9155, 0.2879], ["H", "4c", 0.209, 0.5254, 0.6911], ["H", "4c", 0.2125, 0.4284, 0.9055], ["H", "4c", 0.2163, 0.6889, 0.8691], ["O", "4c", 0.2062, 0.0356, 0.7003], ["O", "4c", 0.213, 0.5268, 0.4665], ["O", "4c", 0.2194, 0.3327, 0.148], ["O", "4c", 0.2202, 0.7646, 0.1669], ["N", "4c", 0.1743, 0.0468, 0.3509], ["N", "4c", 0.1996, 0.5515, 0.8217], ["Se", "4c", 0.2369, 0.5419, 0.2743]], "relaxed_in": "r²SCAN+rVV10", "starting_structure": "a measured one from the Crystallography Open Database"}, "ground_state": {"method": "r²SCAN+rVV10", "program": "dft", "energy_above_hull_meV_per_atom": 235, "magnetic_order": "none"}, "notes_on_the_results": {"notes": ["Every transition is moved up by 0.90 eV, which makes the least direct gap 5.16 eV, as in HSE06. That is also its band gap.", "The transition across r²SCAN+rVV10's least direct gap, at the zone-boundary point k = (1, 0, 0), is weak: its Kane energy 2|p|²/m is 0.02 eV, as a mean over polarisations. The first transition at that point whose mean Kane energy is 1 eV or more lies 0.23 eV higher.", "Some polarisation reaches 1 per μm at 5.26 eV, and at 5.44 eV all of them do, a spread of 0.19 eV. The first polarisation lies along b and the last at 36° from a, 90° apart.", "Up to 12 eV, the mean ε₂, smoothed by 0.1 eV, has peaks of 8.2 at 6.3 eV and 1.3 at 8.2 eV."]}, "run_times": {"this_property": ["HSE06 single point with band energies (70 atoms, 9 k-points, bands at 5 k-points): 71 s on 16 vCPUs (Intel Xeon).", "r²SCAN+rVV10 single point with independent-particle optics (70 atoms, 30 k-points, 279 bands, k·p interpolation between the k-points): 2.0 min on 16 vCPUs (Intel Xeon).", "r²SCAN+rVV10 single point with independent-particle optics (70 atoms, 30 k-points, 1 k-point for the optics, 104 empty bands): 82 s on 16 vCPUs (Intel Xeon).", "Together these used 73 vCPU-minutes."]}}